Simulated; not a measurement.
{"formula": "Rb3ZnBr5", "space_group": "Pnma", "property": "relaxed structure and formation energy", "method": {"name": "r²SCAN+rVV10", "program": "dft"}, "notes": ["A learned potential took the relaxation's first steps, and DFT finished it. No distortion of lower symmetry was looked for, except any that an order of spins or orbitals brings, so the crystal may be unstable against one.", "The hull is built from a list of measured and predicted phases of these elements, in the same method. Most of those were relaxed by a learned potential and then loosely by DFT, which in a few left the potential's cell as it was.", "A label such as Rb1 counts that element's sites, in the structure's order.", "The formation energy is relative to bcc Rb, hcp Zn and solid Br₂.", "The gap of a halide in r²SCAN+rVV10 is typically 25 to 35% too narrow, by our tests."], "structure": {"cell": {"a": 8.946, "b": 10.442, "c": 13.182}, "sites": [["Rb", "4c", 0.0844, 0.25, 0.0473], ["Rb", "8d", 0.0825, 0.0168, 0.3281], ["Zn", "4c", 0.1898, 0.25, 0.607], ["Br", "4c", 0.1339, 0.25, 0.7849], ["Br", "4c", 0.3299, 0.25, 0.2658], ["Br", "4c", 0.4614, 0.25, 0.9904], ["Br", "8d", 0.1874, 0.5547, 0.0632]], "relaxed_in": "r²SCAN+rVV10", "before_relaxation": {"source": "a calculated one from the Materials Project", "space_group": "Pnma", "cell": {"a": 9.093, "b": 10.533, "c": 13.476}, "sites": [["Rb", "4c", 0.0873, 0.25, 0.0457], ["Rb", "8d", 0.0884, 0.02, 0.3288], ["Zn", "4c", 0.1905, 0.25, 0.6084], ["Br", "4c", 0.1347, 0.25, 0.7825], ["Br", "4c", 0.3391, 0.25, 0.2652], ["Br", "4c", 0.4643, 0.25, 0.987], ["Br", "8d", 0.1854, 0.5575, 0.0644]]}}, "values": {"formation_energy_eV_per_atom": -1.713, "energy_above_hull_meV_per_atom": 0, "cohesive_energy_eV_per_atom": 3.0, "band_gap_eV": 4.3, "gap_is_direct": true, "least_direct_gap_eV": 4.3, "density_g_per_cm3": 3.89, "volume_Å3_per_atom": 34.2, "magnetic_order": "none", "dimensions_of_bonding": 3, "is_polar": false, "nearest_neighbours_Å": {"Zn–Br": 2.39, "Rb–Br": 3.32}, "neighbours": {"Rb1": "8 Br at 3.32 to 3.62 Å [RbBr₈ triangular dodecahedron]", "Rb2": "9 Br at 3.39 to 3.89 Å and 1 Zn at 3.80 Å", "Zn": "4 Br (2 at 2.39, 1 at 2.40 and 1 at 2.41 Å) [ZnBr₄ tetrahedron, angles 105 to 117°]", "Br1, Br3 and Br4": "1 Zn at 2.39 to 2.41 Å and 5 Rb at 3.32 to 3.89 Å", "Br2": "6 Rb at 3.35 to 3.62 Å"}, "lowest_mixture_of_other_formulas": [{"formula": "Rb2ZnBr4", "space_group": "P2_1/m", "share_of_atoms": 0.778, "formation_energy_eV_per_atom": -1.627, "structure_is_by_analogy": true}, {"formula": "RbBr", "space_group": "Pm-3m", "share_of_atoms": 0.222, "formation_energy_eV_per_atom": -1.985, "structure_is_from": "the Materials Project"}], "energy_above_that_mixture_meV_per_atom": -6}, "measured": ["Measured on Rb3ZnBr5 (phase not stated): density 3.708 g/cm³ (pycnometry)."], "notes_on_the_results": {"notes": ["The RbBr in the mixture lies 3 meV per atom below its usual form, which is in space group Fm-3m (COD 9009737).", "Another structure of this formula, one built by analogy with a form of Cs₃ZnBr₅, in space group I4/mcm, lies 1 meV per atom above the crystal, which counts as a tie, and has nearly the same volume.", "The relaxed crystal is itself among the listed phases, one from the Materials Project, and the Materials Project or the COD lists a sample in its space group.", "No moments survive from a start with parallel spins.", "The band gap is direct, at Γ."], "on_the_method": {"known_error": "On compounds with a large volume per atom in our tests, it missed measured formation enthalpies by 0.06 eV per atom and volumes by 1.7% on average. Its competing phases and elements may have used any of our builds. Put on one zero, their energies agreed within 0.13 meV per atom in nine of ten, but about one magnetic run in fifty ended in another state."}}, "run_times": {"relaxation_and_ground_state": ["The learned potential PET-MAD, first guess at the structure, which DFT may not use (36 atoms): 18 s on 4 vCPUs (AMD EPYC).", "r²SCAN+rVV10 single point, 2 runs (36 atoms): 15 s (36 k-points) and 18 s (8 k-points, spin-polarised) on 16 vCPUs (AMD EPYC).", "r²SCAN+rVV10 relaxation (36 atoms, 8 k-points, 6 steps): 22 s on 16 vCPUs (AMD EPYC).", "r²SCAN+rVV10 single point with band energies, 2 runs (36 atoms, 8 k-points): 11 s (bands at 4 k-points) and 35 s (bands at 46 k-points) on 16 vCPUs (AMD EPYC).", "Together these used 28 vCPU-minutes."]}}